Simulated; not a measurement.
{"formula": "AgSnO(PO4)", "space_group": "C2/c", "property": "point defect", "of": {"defect": "O vacancy", "site": ["O", "8f", 0.1779, 0.4233, 0.9006]}, "method": {"name": "DD-RSH-CAM supercell at one k-point, with the atoms held where r²SCAN left them after a search in PBEsol, and corrected for its size", "program": "VASP 6.6.1, with our DFT code for the band gap and the permittivities, and pydefect 0.10.1 for the correction", "known_error": "Seven anion vacancies' levels were 0.2 eV from measured ones on average."}, "notes": ["Only the nearest neighbours are listed, so longer bonds may be left out.", "In our tests on nine oxides of Zn, Cd or main-group metals, DD-RSH-CAM's gap was always wider than the measured one, by 0.7 eV on average. So this gap may be too wide, and levels may lie nearer one edge or both than is given.", "The remaining notes are on the crystal's structure and ground state.", "r²SCAN puts Cu's and Ag's filled d levels too high, so such a compound's gap is typically 0.8 to 1.5 eV too narrow, and can close."], "caution": "Some of these results are doubtful; see the notes after them.", "values": {"host_band_gap_eV": 5.1, "stable_charges": [2, 0, -2], "further_charges_may_be_stable": true, "transition_levels": [{"charges": "+2/0", "above_valence_band_eV": 3.58, "below_conduction_band_eV": 1.52}, {"charges": "0/-2", "above_valence_band_eV": 4.63, "below_conduction_band_eV": 0.47}]}, "structure": {"cell": {"a": 6.944, "b": 8.795, "c": 7.253, "beta": 116.1}, "sites": [["Ag", "4e", 0, 0.3363, 0.25], ["Sn", "4a", 0, 0, 0], ["P", "4e", 0, 0.6818, 0.25], ["O", "4e", 0, 0.0827, 0.25], ["O", "8f", 0.0905, 0.2173, 0.6317], ["O", "8f", 0.1779, 0.4233, 0.9006]], "relaxed_in": "r²SCAN", "starting_structure": "a calculated one from the Alexandria database"}, "ground_state": {"method": "r²SCAN", "program": "our DFT code", "energy_above_hull_meV_per_atom": 30, "magnetic_order": "none"}, "notes_on_the_results": {"notes": ["Charges from +2 to −2 were calculated, in a supercell of 80 atoms whose images lie 10.3 Å apart. There, at one mean-value k-point, away from Γ, VASP relaxed 13 defect structures with PBEsol, and then, with r²SCAN, the best at each charge that the defect held. A relaxation stops, often at its first step in the second functional, once it is predicted to gain under 4 meV more in the first or 8 meV in the second, and that gain is counted. One that runs out of steps may have up to 50 meV left. The size correction (after Kumagai and Oba) uses a static permittivity of 8.1 to 11.5 by axis. Of three sites it is on the one that is lowest at a charge of +2, by 0.40 and 1.14 eV in PBEsol. Its other charges were started only there, and on another site its levels may differ.", "VASP then ran DD-RSH-CAM on five of the defect's structures and on the perfect cell, with the atoms held. Those are the states that were stable in r²SCAN or might become so, and the hybrid hasn't tested any other charge. The valence-band top is the perfect cell's highest level, moved by r²SCAN's step from its k-point to the true top, and the gap of 5.1 eV is DD-RSH-CAM's by our DFT code. These values leave out spin–orbit coupling, which narrows the ground state's gap by 0.06 eV. DD-RSH-CAM's share of exact exchange falls from 100% at short range to 29% at long range, which is the inverse of the crystal's electronic permittivity, and is half way between at 0.3 Å.", "As the Fermi level rises through the gap, the defect's charge goes from +2 to 0, then −2. (+2/0) lies 3.58 eV above the valence-band top and 1.52 eV below the conduction-band bottom. It takes more than one electron at once (negative U), and there the charge +1 lies 0.23 eV higher. (0/−2) lies 4.63 eV above the valence-band top and 0.47 eV below the conduction-band bottom. It takes more than one electron at once, but there the charge −1 lies 0.04 eV higher, so near that a negative U isn't shown.", "Counting from the valence-band top, the study from r²SCAN's energies, in HSE06's gap of 3.2 eV, has (+2/0) at 1.82 eV; (0/−2) at 3.11 eV. That puts (+2/0) 1.38 eV and (0/−2) 0.08 eV below HSE06's conduction-band bottom.", "At a charge of +2, one P atom nearby moves 1.0 Å away from the site, and then has 4 O at 1.52 to 1.66 Å. At a charge of 0, its nearest P (at first 1.54 Å away) moves about 0.2 Å inwards. At a charge of −2, one Ag atom nearby moves 1.0 Å towards the site, and then has 5 O at 2.45 to 2.77 Å and 1 P at 2.49 Å.", "At a charge of −2, DD-RSH-CAM leaves a force of 1.4 eV/Å, net of any in the perfect cell, on an atom, so that state might gain up to some tenths of an eV by relaxing."]}, "run_times": {"this_property": ["Our DFT code, r²SCAN DFPT permittivity and Born charges with their ground state (16 atoms, 84 k-points, further k-points of its own for the field's response): 51 s on 16 vCPUs (AMD EPYC).", "Our DFT code, RPA@r²SCAN dielectric matrix at one q-point with its ground state (16 atoms, 3 k-points, 830 empty bands, 150 eV screening cutoff): 16 s on 16 vCPUs (Intel Xeon).", "Our DFT code, DD-RSH-CAM single point (16 atoms, 48 k-points): 81 s on 16 vCPUs (Intel Xeon).", "Our DFT code, DD-RSH-CAM's screened stand-in single point with band energies (16 atoms, 48 k-points, bands at 2 k-points): 1.7 min on 16 vCPUs (Intel Xeon).", "Our DFT code, r²SCAN single point (16 atoms, 48 k-points): 16 s on 4 vCPUs (Intel Xeon).", "Our DFT code, HSE06 single point with band energies (16 atoms, 48 k-points, bands at 2 k-points): 29 s on 16 vCPUs (AMD EPYC).", "Our DFT code, r²SCAN single point with band energies (16 atoms, 100 k-points, bands at 4 k-points): 20 s on 4 vCPUs (Intel Xeon).", "Our DFT code, r²SCAN DFPT Γ-point phonons, permittivity and Born charges with their ground state (16 atoms, 84 k-points, further k-points of its own for the field's response): 1.9 min on 16 vCPUs (Intel Xeon).", "pydefect, finite-size charge corrections, 18 runs: 2 to 3 s each on 4 vCPUs (AMD EPYC), summing to 40 s.", "Its runs, timed or not, include those on the perfect crystal, and the semilocal search for the defect's structures."]}}